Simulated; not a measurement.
{"formula": "GaSe2", "space_group": "P1", "property": "one free layer's structure and bands, and the energy to peel it off the crystal", "method": {"name": "r²SCAN+rVV10, with HSE06 for the gap that is marked so", "program": "dft", "known_error": "In our tests its exfoliation energies lay within the wide scatter of measurements for three crystals and 35% under the one measurement for a fourth, the gaps of 11 monolayers were on average a fifth narrower than tunnelling spectra give on a substrate (which itself narrows them), and the ionisation energies of three dichalcogenides were within 0.15 eV of the usual values on a substrate, so that with the narrow gaps their affinities came out 0.4 to 0.6 eV too large, while wide-gap BN's ionisation energy was 1.5 eV too small. Those tests were all without HSE06."}, "notes": ["Energies are for each Å² that the layer has in the crystal.", "The layer's values leave out spin–orbit coupling.", "The shortest contact between the crystal's layers is Se–Se.", "The layer was relaxed with about 14 Å of vacuum between its images, keeping its symmetry, and wasn't tested for distortions or unstable vibrations. Its cell is converged to about 0.3% by its stress, with any steps made between relaxations in fixed cells.", "The space group and the ground state are the bulk crystal's, as are the sizes of the errors in the later notes, though their warnings about the method hold for the layer too.", "The remaining notes are on the crystal's structure and ground state.", "The gap in r²SCAN+rVV10 is typically 20 to 30% too narrow, by our tests."], "caution": "Some of these results are doubtful; see the notes after them.", "values": {"exfoliation_energy_meV_per_Å2": null, "exfoliation_energy_without_relaxing_the_layer_meV_per_Å2": 19.0, "layer_band_gap_eV": null, "layer_spacing_in_the_crystal_Å": 5.53, "shortest_contact_between_layers_Å": 3.34}, "structure": {"free_layer": {"layer_group_in_its_standard_setting": "p-1", "cell": {"a": 3.821, "b": 7.717, "gamma": 86.16}, "columns": ["element", "x", "y", "height_Å"], "atoms": [["Ga", 0.2799, 0.8339, -0.058], ["Ga", 0.7201, 0.1661, 0.058], ["Se", 0.7702, 0.9148, -1.49], ["Se", 0.6184, 0.4341, -0.99], ["Se", 0.3816, 0.5659, 0.99], ["Se", 0.2298, 0.0852, 1.49]], "relaxed_in": "r²SCAN+rVV10"}, "bulk_crystal": {"cell": {"a": 3.733, "b": 5.963, "c": 7.395, "alpha": 74.61, "beta": 85.12, "gamma": 73.46}, "sites": [["Ga", "1a", 0, 0, 0], ["Ga", "1a", 0.4042, 0.018, 0.3603], ["Se", "1a", 0.03, 0.7507, 0.335], ["Se", "1a", 0.2912, 0.2963, 0.054], ["Se", "1a", 0.3507, 0.1966, 0.6148], ["Se", "1a", 0.6562, 0.8239, 0.8303]], "relaxed_in": "r²SCAN+rVV10", "starting_structure": "a calculated one from the Alexandria database"}}, "ground_state": {"method": "r²SCAN+rVV10", "program": "dft", "energy_above_hull_meV_per_atom": 118, "magnetic_order": "none"}, "notes_on_the_results": {"notes": ["As the free layer relaxes it breaks or forms bonds (Ga–Se goes from 2.72 to 4.25 Å), so it's no longer the crystal's layer. So the relaxed layer's figures are unreliable, and none is given as a value. Its structure is given as its runs left it.", "The layer changes its shape when it's freed, with atoms moving by up to 0.7 Å.", "Where the edges lie is less sure than the gap, since other valleys may come close.", "In HSE06, by the DFT code, at the same positions and without spin–orbit coupling, the layer's gap is 1.73 eV, direct or nearly so. The crystal's gap in HSE06 is 2.03 eV."]}, "run_times": {"this_property": ["r²SCAN+rVV10 single point, 13 runs (6 atoms): from 10 s (18 k-points, cell with vacuum) to 15 s (90 k-points) on 4 vCPUs (AMD EPYC), summing to 2.8 min.", "r²SCAN+rVV10 relaxation in a fixed cell, 10 runs (6 atoms, 18 k-points, cell with vacuum): from 8 s (6 steps) to 13 s (12 steps) on 16 vCPUs (AMD EPYC), summing to 1.8 min.", "r²SCAN+rVV10 single point with band energies, 2 runs (6 atoms, 18 k-points, cell with vacuum): 10 s (bands at 79 k-points) and 10 s (bands at 43 k-points) on 16 vCPUs (AMD EPYC).", "HSE06 single point with band energies (6 atoms, 32 k-points, bands at 3 k-points, cell with vacuum): 23 s on 32 vCPUs (AMD EPYC).", "HSE06 single point with band energies (6 atoms, 112 k-points, bands at 5 k-points): 32 s on 16 vCPUs (AMD EPYC).", "Together these used 66 vCPU-minutes."]}}